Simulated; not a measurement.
{"formula": "AuCrSe2", "space_group": "R-3m", "property": "band gap and magnetic moments under pressure", "method": {"name": "r²SCAN, from cells of slightly less and more volume with the shape and atoms relaxed, at 0 K", "program": "dft", "known_error": "In our tests of r²SCAN on nine mostly stiff crystals without moments, the gap's dE/d ln V was on average 1.0 eV from the measured one and its dE/dP 7 meV per GPa, though a soft crystal's error per GPa can be many times that, and those tests say nothing of a magnet's slopes."}, "notes": ["The slopes leave out spin–orbit coupling, which can change them.", "The remaining notes are on the crystal's structure and ground state.", "With spin–orbit coupling a gap in r²SCAN is usually too narrow, so it needn't be nearer the real one than the gap without.", "r²SCAN can choose the wrong magnetic order, or give one to a crystal that really has none."], "caution": "Some of these results are doubtful; see the notes after them.", "structure": {"cell": {"a": 3.727, "c": 22.434}, "sites": [["Au", "3a", 0, 0, 0], ["Cr", "3b", 0, 0, 0.5], ["Se", "6c", 0, 0, 0.1076]], "relaxed_in": "r²SCAN", "starting_structure": "a calculated one from the Alexandria database"}, "values": {"gap_slope_with_pressure_meV_per_GPa": null, "gap_slope_with_log_volume_eV": null, "least_direct_gap_slope_with_log_volume_eV": 4.83, "log_moment_slope_with_log_volume": 0.57, "hydrostatic_bulk_modulus_GPa": 60.4}, "ground_state": {"method": "r²SCAN", "program": "dft", "energy_above_hull_meV_per_atom": 0, "band_gap_eV": 0.69, "band_gap_with_spin_orbit_eV": 0.49, "magnetic_order": "antiferromagnetic"}, "notes_on_the_results": {"notes": ["With 2% less and more volume (steps of 0.02 in ln V), and the shape and atoms relaxed, in the same magnetic order, the pressure changes by +1.26 and −1.16 GPa, which is a bulk modulus of 60.4 GPa. Each 1% of volume changes a by 0.49% and c by 0.03%.", "The r²SCAN gap changes by −29 meV when squeezed and by +19 meV when stretched. Those make no single slope. The squeezed side alone gives a dE/d ln V of 1.44 eV and the stretched side 0.96, and neither counts as a result.", "The least direct gap changes by −99 meV when squeezed and by +94 meV when stretched, so its dE/d ln V is 4.83 eV and its dE/dP is −79.9 meV per GPa.", "The integral of the spin density's size, which is 0.88 μB per atom, changes by −1.14% when squeezed and by +1.16% when stretched, so d ln m/d ln V is 0.57.", "The remaining notes are on the crystal's structure and ground state.", "Without a U, the gap in r²SCAN of a compound with moments on an open d shell can be several times too narrow."]}, "run_times": {"this_property": ["r²SCAN relaxation in a fixed cell, 5 runs (8 atoms, 200 k-points, spin-polarised): from 10 s (1 step) to 20 s (3 steps) on 16 vCPUs (AMD EPYC), summing to 71 s.", "r²SCAN single point with band energies, 3 runs (8 atoms, 200 k-points, spin-polarised): from 18 s (bands at 22 k-points) to 22 s (bands at 36 k-points) on 4 vCPUs (AMD EPYC), summing to 58 s.", "Together these used 23 vCPU-minutes."]}}